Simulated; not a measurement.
{"formula": "C6H5O7PSSn2", "space_group": "P-1", "property": "orbital make-up of the electronic states", "method": {"name": "r²SCAN+rVV10, with Löwdin's projections of the states", "program": "our DFT code", "known_error": "In our tests on 61 crystals, our DFT code and VASP agreed within 0.05 eV on a centre and 1 point on a share nine times in ten, but another choice of orbitals often changes a share by 10 to 60% of itself, and typically moves a centre by 0.1 eV, or by 0.3 for an early metal's d and 0.7 for a metal's p."}, "notes": ["Our DFT code projects the states on free atoms' orbitals, made orthogonal by Löwdin's method, and our own script averages over energy, so counts and shares are approximate.", "A shell's centre is the mean energy of the middle 80% of its filled states, over all its element's atoms, and its marks are the means around their 10% and 90% points. Its count includes its share of the bonds, so a formally empty shell has one too.", "Energies are from the valence-band top, and states are counted down to −12 eV, or −17 for Sn 5s. A shell may have gaps between its marks, so its centre is a mean and needn't be a level. Weight in a distant band can pull a mark far out, and the centre too.", "The shares of the highest filled and the lowest empty state are means over any states that are degenerate with them. Those within 0.3 eV can differ, since a flatter band nearby can outweigh that state.", "The rest of the states lies in shells that aren't named, such as most elements' outer s, or in no orbital, as between the atoms.", "These states are calculated without spin–orbit coupling, which would split Sn 5p.", "The remaining notes are on the crystal's structure and ground state.", "The gap in r²SCAN+rVV10 is typically 20 to 30% too narrow, by our tests."], "caution": "Some of these results are doubtful; see the notes after them.", "values": {"filled_shells": {"Sn 5s": {"electrons_per_atom": 1.7, "centre_eV": -3.32, "lower_mark_eV": -8.1, "upper_mark_eV": -0.2}, "Sn 5p": {"electrons_per_atom": 1.1, "centre_eV": -3.21, "lower_mark_eV": -7.5, "upper_mark_eV": -0.2}, "H 1s": {"electrons_per_atom": 0.6, "centre_eV": -5.8, "lower_mark_eV": -9.7, "upper_mark_eV": -3.0}, "C 2p": {"electrons_per_atom": 2.9, "centre_eV": -4.63, "lower_mark_eV": -9.7, "upper_mark_eV": -1.0}, "P 3p": {"electrons_per_atom": 1.3, "centre_eV": -6.05, "lower_mark_eV": -9.3, "upper_mark_eV": -3.4}, "O 2p": {"electrons_per_atom": 4.9, "centre_eV": -3.71, "lower_mark_eV": -7.4, "upper_mark_eV": -1.4}, "S 3p": {"electrons_per_atom": 1.5, "centre_eV": -7.04, "lower_mark_eV": -10.7, "upper_mark_eV": -4.2}}, "shares_within_0.3_eV_of_the_valence_band_top_percent": {"Sn 5s": 39, "O 2p": 31, "Sn 5p": 20, "C 2p": 6, "P 3p": 1, "the rest": 3}, "shares_within_0.3_eV_of_the_conduction_band_bottom_percent": {"C 2p": 75, "O 2p": 6, "Sn 5p": 5, "P 3p": 3, "S 3p": 2, "the rest": 8}, "shares_of_the_highest_filled_state_percent": {"Sn 5s": 40, "O 2p": 31, "Sn 5p": 20, "C 2p": 6, "the rest": 3}, "shares_of_the_lowest_empty_state_percent": {"C 2p": 78, "O 2p": 5, "P 3p": 3, "Sn 5p": 2, "S 3p": 2, "the rest": 8}}, "structure": {"cell": {"a": 6.904, "b": 8.318, "c": 9.978, "alpha": 81.28, "beta": 87.04, "gamma": 75.29}, "sites": [["Sn", "2i", 0.1385, 0.1167, 0.3516], ["Sn", "2i", 0.3127, 0.3425, 0.5777], ["H", "2i", 0.0566, 0.6998, 0.4522], ["H", "2i", 0.1578, 0.8957, 0.1313], ["H", "2i", 0.2683, 0.4335, 0.9655], ["H", "2i", 0.2554, 0.0392, 0.9113], ["H", "2i", 0.3757, 0.5744, 0.7479], ["C", "2i", 0.2046, 0.6576, 0.0593], ["C", "2i", 0.2036, 0.8267, 0.0464], ["C", "2i", 0.2664, 0.5654, 0.9531], ["C", "2i", 0.2589, 0.9067, 0.9238], ["C", "2i", 0.3168, 0.8165, 0.8147], ["C", "2i", 0.3239, 0.6457, 0.831], ["P", "2i", 0.3756, 0.9223, 0.6532], ["O", "2i", 0.0586, 0.2973, 0.4867], ["O", "2i", 0.0901, 0.3476, 0.7706], ["O", "2i", 0.1461, 0.3858, 0.1981], ["O", "2i", 0.2112, 0.9316, 0.5522], ["O", "2i", 0.2428, 0.5871, 0.3222], ["O", "2i", 0.3995, 0.0917, 0.6803], ["O", "2i", 0.4218, 0.1812, 0.3972], ["S", "2i", 0.1221, 0.5612, 0.2146]], "relaxed_in": "r²SCAN+rVV10", "starting_structure": "a measured one from the Crystallography Open Database"}, "ground_state": {"method": "r²SCAN+rVV10", "program": "our DFT code", "energy_above_hull_meV_per_atom": 237, "magnetic_order": "none"}, "notes_on_the_results": {"notes": ["What a shell has below the lowest energy that is counted, as in the 2s bands of N, O and F, is left out, so its count can be short. That limit may run through a band here, so the marks and centres of S 3p may depend on it."]}, "run_times": {"this_property": ["Our DFT code, r²SCAN+rVV10 single point with density of states (44 atoms, 48 k-points, 378-point k-mesh for the density of states): 2.2 min on 16 vCPUs (AMD EPYC)."]}}